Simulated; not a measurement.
{"formula": "Cs4Pr6C2I13", "space_group": "I4_1/amd", "property": "band gap", "method": {"name": "HSE06, without phonons or spin–orbit coupling", "program": "our DFT code", "known_error": "We have no test on such magnets, and in our tests on 44 magnetic insulators of 3d metals HSE06 missed the measured gap by 0.7 eV on average."}, "notes": ["The least direct gap is taken within one spin.", "Spin–orbit coupling, which is left out, may narrow or close this gap.", "In our tests on 207 iodides, it took 0.2 eV off the gap in the median, and up to 0.5.", "HSE06's band edges were sought on its k-mesh, at points where the ground state's bands lie at or near their edges, and where its own levels pointed to a narrower gap. So a place that symmetry doesn't fix is usually taken from those bands, and is only rough.", "Real 4f levels can lie within the gap, and absorb light below it.", "HSE06 with spin–orbit coupling isn't set up here for magnets.", "Coordinates of k are in the reciprocal axes of the conventional cell.", "The remaining notes are on the crystal's structure and ground state.", "Pr is calculated as trivalent, with its 4f electrons held in the core, so their moment and levels are left out. Its PAW file is pslibrary's, regenerated with an added f projector that was set by agreement with VASP.", "Without a U, r²SCAN+rVV10 can turn an insulating oxide or halide with moments into a metal.", "r²SCAN+rVV10 can give a metal moments that are too large, or that the real one lacks, and can choose the wrong order."], "caution": "The crystal's structure or ground state is in some doubt; see the notes after the results.", "structure": {"origin_choice": 2, "cell": {"a": 17.982, "c": 12.632}, "sites": [["Cs", "16g", 0.1558, 0.4058, 0.875], ["Pr", "8e", 0, 0.25, 0.138], ["Pr", "16h", 0, 0.1094, 0.3763], ["C", "8e", 0, 0.25, 0.3201], ["I", "4a", 0, 0.75, 0.125], ["I", "16g", 0.3255, 0.5755, 0.875], ["I", "16h", 0, 0.0717, 0.1191], ["I", "16h", 0, 0.0765, 0.6343]], "relaxed_in": "r²SCAN+rVV10", "starting_structure": "a calculated one from the Materials Project"}, "values": {"band_gap_eV": 0.27, "gap_type": "between opposite spins", "valence_top_at": "Γ", "conduction_bottom_at": "near k = (0, 0, 0.71)", "least_direct_gap_eV": 0.71, "least_direct_gap_at": "Γ", "band_gap_with_spin_orbit_eV": null}, "ground_state": {"method": "r²SCAN+rVV10", "program": "our DFT code", "energy_above_hull_meV_per_atom": 18, "band_gap_eV": 0.0, "magnetic_order_without_4f_moments": "ferromagnetic", "kind_of_order_is_decided_in_this_method": false}, "notes_on_the_results": {"notes": ["The valence top is in the majority spin, and the conduction bottom in the other.", "The remaining notes are on the crystal's structure and ground state.", "The magnetic order is undecided, since a rougher run with opposed spins, which are slight within the atomic spheres, ended near or below parallel spins and wasn't followed up.", "The ground state leaves out spin–orbit coupling, which would change its few states at the Fermi level."]}, "run_times": {"this_property": ["Our DFT code, HSE06 single point with band energies, 2 runs (50 atoms, 3 k-points, bands at 3 k-points, spin-polarised): 5.9 to 6.7 h each on 32 vCPUs (Intel Xeon)."]}}